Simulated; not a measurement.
{"formula": "AlSCl7", "space_group": "Pc", "property": "electric field gradients and quadrupole couplings", "method": {"name": "r²SCAN+rVV10", "program": "dft", "known_error": "In our tests on 74 crystals, 83 quadrupole couplings of various elements lay typically 10% from the measured ones, and within 25% four times in five, though small ones can be far off."}, "notes": ["The gradients are for atoms at rest. Vzz is the tensor's principal value of largest size. A coupling is the size of eQVzz/h, for the isotope's tabulated quadrupole moment Q (Stone, IAEA, INDC(NDS)-0833, 2021). A site's number counts its element's sites in the structure's order.", "The remaining notes are on the crystal's structure and ground state.", "In a crystal of molecules, the gap in r²SCAN+rVV10 was typically 35 to 45% narrower than by G₀W₀ in our tests."], "structure": {"cell": {"a": 6.55, "b": 6.236, "c": 12.292, "beta": 102.38}, "sites": [["Al", "2a", 0, 0.0054, 0], ["S", "2a", 0.3429, 0.4179, 0.1602], ["Cl", "2a", 0.2744, 0.3763, 0.7729], ["Cl", "2a", 0.3106, 0.0788, 0.9778], ["Cl", "2a", 0.5152, 0.1991, 0.2594], ["Cl", "2a", 0.565, 0.426, 0.6005], ["Cl", "2a", 0.7739, 0.1606, 0.8736], ["Cl", "2a", 0.9739, 0.1225, 0.1609], ["Cl", "2a", 0.9635, 0.3364, 0.4913]], "relaxed_in": "r²SCAN+rVV10", "starting_structure": "a calculated one from the Materials Project"}, "values": {"sites": {"Al": {"Vzz_1e21_V_per_m2": 0.47, "asymmetry": 0.67, "isotope": "27Al", "quadrupole_coupling_size_MHz": 1.67, "highest_NQR_line_MHz": 0.466}, "S": {"Vzz_1e21_V_per_m2": -15.8, "asymmetry": 0.07, "isotope": "33S", "quadrupole_coupling_size_MHz": 26.5, "highest_NQR_line_MHz": 13.3}, "Cl1": {"Vzz_1e21_V_per_m2": 40.5, "asymmetry": 0.07, "Vzz_axis": "towards a neighbouring S", "isotope": "35Cl", "quadrupole_coupling_size_MHz": 80.1, "highest_NQR_line_MHz": 40.1}, "Cl2": {"Vzz_1e21_V_per_m2": 9.36, "asymmetry": 0.23, "Vzz_axis": "towards a neighbouring Al", "isotope": "35Cl", "quadrupole_coupling_size_MHz": 18.5, "highest_NQR_line_MHz": 9.33}, "Cl3": {"Vzz_1e21_V_per_m2": 42.5, "asymmetry": 0.02, "Vzz_axis": "towards a neighbouring S", "isotope": "35Cl", "quadrupole_coupling_size_MHz": 84.0, "highest_NQR_line_MHz": 42.0}, "Cl4": {"Vzz_1e21_V_per_m2": 40.0, "asymmetry": 0.04, "Vzz_axis": "towards a neighbouring S", "isotope": "35Cl", "quadrupole_coupling_size_MHz": 79.1, "highest_NQR_line_MHz": 39.6}, "Cl5": {"Vzz_1e21_V_per_m2": 11.1, "asymmetry": 0.45, "Vzz_axis": "towards a neighbouring Al", "isotope": "35Cl", "quadrupole_coupling_size_MHz": 21.9, "highest_NQR_line_MHz": 11.3}, "Cl6": {"Vzz_1e21_V_per_m2": 10.6, "asymmetry": 0.48, "Vzz_axis": "towards a neighbouring Al", "isotope": "35Cl", "quadrupole_coupling_size_MHz": 20.9, "highest_NQR_line_MHz": 10.8}, "Cl7": {"Vzz_1e21_V_per_m2": 10.4, "asymmetry": 0.25, "Vzz_axis": "along b (towards a neighbouring Al)", "isotope": "35Cl", "quadrupole_coupling_size_MHz": 20.5, "highest_NQR_line_MHz": 10.4}}}, "ground_state": {"method": "r²SCAN+rVV10", "program": "dft", "energy_above_hull_meV_per_atom": 0, "magnetic_order": "none"}, "notes_on_the_results": {"notes": ["By Löwdin's projections, Cl1's p orbital along the axis of Vzz holds 1.21 electrons, and the two across it 1.91 each on average; Cl3's p orbital along the axis of Vzz holds 1.19 electrons, and the two across it 1.91 each on average; Cl4's p orbital along the axis of Vzz holds 1.22 electrons, and the two across it 1.91 each on average. These counts move charge from anions to cations, so they compare only between sites with like neighbours, and to about 0.03 electron. In our tests such counts followed large changes of a gradient, but not always those of about 10%."]}, "run_times": {"this_property": ["r²SCAN+rVV10 single point with electric field gradients (18 atoms, 90 k-points): 16 s on 16 vCPUs (AMD EPYC).", "r²SCAN+rVV10 single point (18 atoms, 90 k-points): 16 s on 16 vCPUs (AMD EPYC).", "Together these used 8.5 vCPU-minutes."]}}